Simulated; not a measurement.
{"formula": "C8H10CuN8O6", "space_group": "P-1", "property": "effective masses", "method": {"name": "r²SCAN+rVV10 without spin–orbit coupling or phonons, as the bare bands' conductivity masses, averaged over each edge's carriers at 300 K", "program": "The DFT code and BoltzTraP2 26.3.1"}, "notes": ["A carrier's mass is the harmonic mean over directions.", "The distance to the next band is the least at one k-point, among the states within 0.1 eV of the edge.", "A density-of-states mass is that of one band with both spins which would hold as many carriers.", "The moments are held in their order, which a real crystal may have lost at 300 K. Another order, even of nearly the same energy, can halve or double a heavy mass.", "Values are capped at 50 mₑ. A heavier mass is only rough, and the interpolation's noise can make it far too light.", "Coordinates of k are in the reciprocal axes of the conventional cell.", "The remaining notes are on the crystal's structure and ground state.", "Without a U, the gap in r²SCAN+rVV10 of a compound with moments on an open d shell can be several times too narrow.", "r²SCAN+rVV10 can choose the wrong magnetic order, or give one to a crystal that really has none."], "caution": "Some of these results are doubtful; see the notes after them.", "structure": {"cell": {"a": 5.621, "b": 7.015, "c": 8.804, "alpha": 80.41, "beta": 82.1, "gamma": 69.49}, "sites": [["Cu", "1a", 0, 0, 0], ["C", "2i", -0.0059, 0.6737, 0.6453], ["C", "2i", 0.0503, 0.2374, 0.2205], ["C", "2i", 0.1723, 0.7212, 0.5344], ["C", "2i", 0.2374, 0.9318, 0.6849], ["O", "2i", 0.1152, 0.7134, 0.1067], ["O", "2i", 0.4504, 0.8072, 0.0541], ["O", "2i", 0.4797, 0.505, 0.1791], ["N", "2i", 0.0675, 0.8913, 0.8001], ["N", "2i", 0.2924, 0.8472, 0.552], ["N", "2i", 0.3565, 0.6716, 0.1137], ["N", "2i", 0.3556, 0.0607, 0.7004], ["H", "2i", 0.1048, 0.428, 0.3689], ["H", "2i", 0.1828, 0.2686, 0.1261], ["H", "2i", 0.2227, 0.6554, 0.4261], ["H", "2i", 0.3372, 0.1204, 0.7998], ["H", "2i", 0.4823, 0.09, 0.6116]], "relaxed_in": "r²SCAN+rVV10", "starting_structure": "a measured one from the Crystallography Open Database"}, "values": {"electron_mass_mₑ": "over 50", "electron_masses_by_direction_mₑ": {"at 13° from b": "over 50", "at 11° from [10−1]": "over 50", "at 29° from the normal to the bc plane": "over 50"}, "electron_density_of_states_mass_mₑ": 16, "effective_density_of_conduction_states_at_300_K_per_cm3": 1.6e+21, "conduction_bottom_at": "zone-boundary point k = (0.5, 0.5, 0)", "distance_to_the_next_conduction_band_of_its_spin_eV": 1.48, "distance_to_the_conduction_bottom_of_the_other_spin_eV": 1.48, "hole_mass_mₑ": 39, "hole_masses_by_direction_mₑ": {"at 14° from [01−1]": 26, "at 22° from a": 42, "at 12° from [1−1−1]": "over 50"}, "hole_density_of_states_mass_mₑ": 13, "effective_density_of_valence_states_at_300_K_per_cm3": 1.2e+21, "valence_top_at": "zone-boundary point k = (0, 0.5, 0.5)", "distance_to_the_next_valence_band_of_its_spin_eV": 0.11, "distance_to_the_valence_top_of_the_other_spin_eV": 0.07}, "ground_state": {"method": "r²SCAN+rVV10", "program": "dft", "energy_above_hull_meV_per_atom": 399, "magnetic_order": "ferromagnetic", "kind_of_order_is_decided_in_this_method": false}, "notes_on_the_results": {"notes": ["Electrons, whose edge lies at the zone-boundary point k = (0.5, 0.5, 0): 79 mₑ at 13° from b, 87 at 11° from [10−1] and 260 at 29° from the normal to the bc plane, with a harmonic mean of 110. Their density-of-states mass, that of one band with both spins which would hold as many carriers as all their valleys do, is 15.7 mₑ. At the edge's own wavevector, the next band of its spin lies 1.55 eV higher. Among the states within 0.1 eV of the edge, that vertical distance falls to about 1.48 eV. The other spin's edge lies about 1.48 eV higher.", "Holes, whose edge lies at the zone-boundary point k = (0, 0.5, 0.5): 26.0 mₑ at 14° from [01−1], 42.2 at 22° from a and 69 at 12° from [1−1−1], with a harmonic mean of 39.1. Their density-of-states mass, that of one band with both spins which would hold as many carriers as all their valleys do, is 13.1 mₑ. At the edge's own wavevector, the next band of its spin lies 0.25 eV lower. Among the states within 0.1 eV of the edge, that vertical distance falls to about 0.11 eV. The other spin's edge lies about 0.07 eV lower.", "HSE06 puts the valence top at zone-boundary point k = (0, 0, 0.5), so the holes' masses may differ from these.", "The gap of these bands, 1.71 eV, is well under HSE06's, 3.28, but HSE06 can overstate the gaps of such compounds, so either may be the nearer.", "The remaining notes are on the crystal's structure and ground state.", "The magnetic order is undecided, since the lowest states are too close to rank with confidence."], "on_the_method": {"known_error": "We have no test on magnets or on crystals of molecules or on bands as narrow as its electrons' and holes', whose masses depend strongly on the functional, and whose real carriers often hop as small polarons."}}, "run_times": {"this_property": ["r²SCAN+rVV10 single point with band energies, 4 runs (33 atoms, 144 k-points, spin-polarised): from 34 s (bands at 86 k-points) to 87 s (bands at 320 k-points) on 16 vCPUs (AMD EPYC), summing to 4.1 min.", "BoltzTraP2, band interpolation and Boltzmann transport (33 atoms, 7 bands, 291 irreducible k-points): 7 s on 4 vCPUs (AMD EPYC).", "Together these used 66 vCPU-minutes."]}}